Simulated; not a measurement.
{"material": "NiAl on SiGe(001)", "family": "metallic compounds on silicon and germanium", "design": {"semiconductor": "SiGe", "face": "(001)", "contact": "NiAl"}, "name": "NiAl on SiGe(001)", "semiconductor": "SiGe", "semiconductor_face": "(001)", "contact": "NiAl", "contact_structure": "CsCl type", "contact_space_group": "Pm-3m", "spin": "none, so any magnetic order is left out", "terminating_element": null, "segregated_element": null, "method": "Periodic cells of alternating semiconductor and contact, each with two interfaces and its own orientation of the contact, which takes the strain. The learned potential PET-MAD chose each cell's endings and arrangement. Our DFT code then relaxed all but the semiconductor's middle in r²SCAN (PAW, 480 eV). A barrier joins r²SCAN's Fermi level to the bulk's HSE06 band edges through the electrostatic potential in that middle, with spin–orbit coupling in the valence edge. It and the interface energy are means of the cell's two interfaces. The interface energy is against the bulk semiconductor and the strained contact, whose strain energy is the learned potential's, at the chemical potentials given, which are in the middle of any range that is left free, and against the pure element for any added atoms. That with no reservoir has each cell at the potentials that favour it least, of those that the two crystals allow. A relaxation has settled once its forces are under 0.12 eV/Å and the next step promises under 0.03 eV, or once they are under 0.35 eV/Å and two steps have gained under 0.03 eV.", "check_against_measurements": {"summary": "This method failed its comparison with measurements on such contacts. Against published barriers of 12 compound contacts on Si and Ge, half of them sputtered nitrides and most with one reading, it was 0.30 eV off (root mean square). The difference between two contacts was 0.36 eV off, which is worse than the 0.26 eV of predicting none, and had the right sign in only 7 of 18 pairs that differ by 0.2 eV or more. Three of the nitrides, including the worst miss, had an amorphous layer at the interface, which the calculation lacks, but it fails without them too. SiGe and interface energies are unchecked. So these values are this method's, and aren't known to be a real contact's.", "properties": {}}, "notes": ["every interface is clean and at 0 K; the search lets the outer 3 to 4 Å of each crystal mix, which for a reactive metal can take up most or all of the contact, as that may be only 11 Å thick", "the search is short and can miss the lowest arrangement, and the barriers have no image lowering or band bending", "the k-mesh is shifted to leave out the zone's centre, so states at a band's very edge aren't sampled; a negative barrier means that the Fermi level lies in the band, and its size is rough", "VASP supplied the band edges' small steps from the k-mesh to the true extrema, and the spin–orbit shift", "SiGe is an ordered crystal, which stands for the alloy with equal parts"], "electron_barrier_eV": 0.65, "hole_barrier_eV": 0.38, "hse06_band_gap_eV": 1.03, "interface_energy_J_per_m2": 1.13, "interface_energy_with_no_reservoir_J_per_m2": 1.44, "values_are": "means over the cells", "cells_without_a_result": 0, "barrier_standard_error_eV": 0.07, "barrier_standard_error_is": "from the 0.14 eV by which such a contact's cells usually scatter", "chemical_potentials_against_the_elements_eV": {"Si": 0.01, "Ge": 0.01, "Ni": -0.68, "Al": -0.68}, "cells": [{"contact_face": "(100)", "contact_strains_percent": [-3.2, -3.2], "area_angstrom2": 61.5, "formula": "Al32Ge32Ni40Si36", "electron_barrier_eV": 0.63, "hole_barrier_eV": 0.4, "interface_energy_J_per_m2": 0.96, "k_mesh": [4, 4, 1], "largest_force_eV_per_angstrom": 0.037, "relaxation_settled": true, "thickest_mixed_layer_angstrom": 0.0, "contact_atoms": 72, "contact_atoms_over_3.6_angstrom_from_the_semiconductors": 48, "structure_from_the_learned_potential": {"lattice_angstrom": [[7.841, 0.0, 0.0], [0.0, 7.841, 0.0], [1.967, -1.963, 36.758]], "species": ["Ni", "Ni", "Ni", "Ni", "Ni", "Ni", "Ni", "Ni", "Al", "Al", "Al", "Al", "Al", "Al", "Al", "Al", "Ni", "Ni", "Ni", "Ni", "Ni", "Ni", "Ni", "Ni", "Si", "Si", "Si", "Si", "Ge", "Ge", "Ge", "Ge", "Si", "Si", "Si", "Si", "Ge", "Ge", "Ge", "Ge", "Si", "Si", "Si", "Si", "Ge", "Ge", "Ge", "Ge", "Si", "Si", "Si", "Si", "Ge", "Ge", "Ge", "Ge", "Si", "Si", "Si", "Si", "Ge", "Ge", "Ge", "Ge", "Si", "Si", "Si", "Si", "Ge", "Ge", "Ge", "Ge", "Si", "Si", "Si", "Si", "Ge", "Ge", "Ge", "Ge", "Si", "Si", "Si", "Si", "Ge", "Ge", "Ge", "Ge", "Si", "Si", "Si", "Si", "Ni", "Ni", "Ni", "Ni", "Ni", "Ni", "Ni", "Ni", "Al", "Al", "Al", "Al", "Al", "Al", "Al", "Al", "Ni", "Ni", "Ni", "Ni", "Ni", "Ni", "Ni", "Ni", "Al", "Al", "Al", "Al", "Al", "Al", "Al", "Al", "Ni", "Ni", "Ni", "Ni", "Ni", "Ni", "Ni", "Ni", "Al", "Al", "Al", "Al", "Al", "Al", "Al", "Al"], "cartesian_positions_angstrom": [[3.918, 5.885, -16.105], [7.838, 5.885, -16.105], [3.918, 1.964, -16.105], [7.838, 1.964, -16.105], [1.957, 3.925, -16.069], [1.957, 7.845, -16.069], [5.878, 7.845, -16.068], [5.878, 3.925, -16.068], [7.838, 3.924, -14.602], [3.917, 7.845, -14.602], [7.838, 7.845, -14.602], [3.917, 3.924, -14.602], [1.957, 5.884, -14.554], [1.957, 1.964, -14.554], [5.878, 1.964, -14.553], [5.878, 5.884, -14.553], [5.877, 3.925, -13.138], [5.877, 7.846, -13.139], [1.956, 7.846, -13.138], [1.956, 3.925, -13.138], [7.841, 5.885, -13.02], [3.919, 1.964, -13.02], [3.919, 5.885, -13.02], [7.841, 1.964, -13.02], [7.835, 7.846, -11.853], [3.915, 3.926, -11.853], [7.835, 3.926, -11.853], [3.915, 7.846, -11.853], [3.922, 5.886, -10.401], [7.842, 5.886, -10.401], [3.922, 1.966, -10.401], [0.001, 1.966, -10.401], [5.882, 5.886, -9.034], [1.961, 5.886, -9.035], [5.882, 1.966, -9.035], [1.961, 1.966, -9.035], [1.961, 3.924, -7.64], [5.882, 7.845, -7.638], [5.882, 3.924, -7.638], [1.961, 7.845, -7.639], [3.92, 3.922, -6.244], [3.92, 0.001, -6.244], [0.0, 3.922, -6.244], [0.001, 0.001, -6.244], [3.921, 5.881, -4.852], [3.921, 1.96, -4.852], [0.0, 5.881, -4.852], [0.0, 1.96, -4.852], [5.881, 1.96, -3.465], [5.881, 5.881, -3.465], [1.96, 1.96, -3.465], [1.96, 5.881, -3.465], [5.881, 3.921, -2.079], [5.881, 0.0, -2.079], [1.96, 3.921, -2.079], [1.96, 0.0, -2.079], [0.0, 0.0, -0.693], [0.0, 3.921, -0.693], [3.921, 0.0, -0.693], [3.921, 3.921, -0.693], [0.0, 1.96, 0.693], [0.0, 5.881, 0.693], [3.921, 1.96, 0.693], [3.921, 5.881, 0.693], [1.96, 5.881, 2.079], [1.96, 1.96, 2.079], [5.881, 5.881, 2.079], [5.881, 1.96, 2.079], [1.96, 0.0, 3.465], [1.96, 3.921, 3.465], [5.881, 0.0, 3.465], [5.881, 3.921, 3.465], [3.921, 3.921, 4.852], [3.921, 0.0, 4.852], [7.841, 3.921, 4.852], [7.841, 0.0, 4.852], [3.921, 5.88, 6.246], [3.921, 1.959, 6.246], [7.842, 5.88, 6.246], [7.842, 1.959, 6.246], [1.96, 5.874, 7.641], [5.881, 1.954, 7.641], [1.96, 1.954, 7.641], [5.881, 5.874, 7.641], [5.883, 3.913, 9.005], [1.963, 7.834, 9.005], [5.883, 7.834, 9.005], [1.962, 3.913, 9.005], [3.92, 0.001, 10.457], [7.841, 0.001, 10.457], [3.92, 3.922, 10.457], [7.841, 3.922, 10.457], [1.961, 0.003, 11.623], [1.961, 3.922, 11.623], [5.882, 0.003, 11.624], [5.882, 3.922, 11.624], [0.001, 1.961, 11.741], [3.921, 1.961, 11.741], [0.001, 5.882, 11.742], [3.921, 5.882, 11.742], [5.881, 5.882, 13.157], [1.961, 5.882, 13.157], [1.961, 1.962, 13.158], [5.881, 1.962, 13.158], [0.001, 0.001, 13.208], [0.001, 3.922, 13.208], [3.921, 0.001, 13.208], [3.921, 3.922, 13.208], [0.002, 5.882, 14.673], [3.922, 5.882, 14.673], [3.922, 1.962, 14.674], [0.002, 1.962, 14.674], [5.883, 3.922, 14.709], [5.883, 0.001, 14.709], [1.962, 3.922, 14.71], [1.962, 0.001, 14.71], [5.883, 5.882, 16.184], [3.922, 3.922, 16.188], [5.883, 1.962, 16.184], [3.922, 0.001, 16.188], [1.962, 5.882, 16.184], [0.002, 3.922, 16.188], [1.962, 1.962, 16.184], [0.002, 0.001, 16.188], [3.923, 5.882, 17.682], [1.963, 3.922, 17.682], [3.923, 1.962, 17.681], [1.963, 0.001, 17.682], [0.003, 5.882, 17.681], [5.884, 3.922, 17.682], [0.003, 1.962, 17.681], [5.884, 0.001, 17.682], [5.884, 5.882, 19.176], [3.923, 3.922, 19.18], [5.884, 1.962, 19.176], [3.923, 0.001, 19.18], [1.963, 5.882, 19.176], [0.003, 3.922, 19.18], [1.963, 1.962, 19.176], [0.003, 0.001, 19.18]]}, "structure_relaxed_in_r2scan": {"lattice_angstrom": [[7.841, 0.0, 0.0], [0.0, 7.841, 0.0], [1.961, -1.963, 36.846]], "species": ["Ni", "Ni", "Ni", "Ni", "Ni", "Ni", "Ni", "Ni", "Al", "Al", "Al", "Al", "Al", "Al", "Al", "Al", "Ni", "Ni", "Ni", "Ni", "Ni", "Ni", "Ni", "Ni", "Si", "Si", "Si", "Si", "Ge", "Ge", "Ge", "Ge", "Si", "Si", "Si", "Si", "Ge", "Ge", "Ge", "Ge", "Si", "Si", "Si", "Si", "Ge", "Ge", "Ge", "Ge", "Si", "Si", "Si", "Si", "Ge", "Ge", "Ge", "Ge", "Si", "Si", "Si", "Si", "Ge", "Ge", "Ge", "Ge", "Si", "Si", "Si", "Si", "Ge", "Ge", "Ge", "Ge", "Si", "Si", "Si", "Si", "Ge", "Ge", "Ge", "Ge", "Si", "Si", "Si", "Si", "Ge", "Ge", "Ge", "Ge", "Si", "Si", "Si", "Si", "Ni", "Ni", "Ni", "Ni", "Ni", "Ni", "Ni", "Ni", "Al", "Al", "Al", "Al", "Al", "Al", "Al", "Al", "Ni", "Ni", "Ni", "Ni", "Ni", "Ni", "Ni", "Ni", "Al", "Al", "Al", "Al", "Al", "Al", "Al", "Al", "Ni", "Ni", "Ni", "Ni", "Ni", "Ni", "Ni", "Ni", "Al", "Al", "Al", "Al", "Al", "Al", "Al", "Al"], "cartesian_positions_angstrom": [[3.92, 5.885, -16.131], [7.84, 5.885, -16.131], [3.92, 1.964, -16.131], [7.841, 1.964, -16.131], [1.96, 3.925, -16.079], [1.96, 7.845, -16.079], [5.88, 7.845, -16.079], [5.88, 3.925, -16.079], [7.84, 3.925, -14.612], [3.92, 7.846, -14.612], [7.84, 7.846, -14.612], [3.92, 3.925, -14.612], [1.96, 5.885, -14.569], [1.96, 1.965, -14.569], [5.88, 1.965, -14.57], [5.88, 5.885, -14.57], [5.88, 3.925, -13.131], [5.88, 7.846, -13.131], [1.96, 7.846, -13.131], [1.96, 3.925, -13.131], [7.84, 5.886, -13.017], [3.92, 1.965, -13.017], [3.92, 5.886, -13.017], [7.84, 1.965, -13.017], [7.84, 7.846, -11.853], [3.92, 3.925, -11.853], [7.84, 3.925, -11.853], [3.92, 7.846, -11.853], [3.922, 5.885, -10.405], [7.843, 5.885, -10.405], [3.922, 1.964, -10.405], [0.002, 1.964, -10.405], [5.882, 5.884, -9.031], [1.962, 5.884, -9.031], [5.882, 1.964, -9.031], [1.962, 1.964, -9.032], [1.961, 3.923, -7.64], [5.881, 7.844, -7.638], [5.881, 3.923, -7.638], [1.961, 7.844, -7.639], [3.92, 3.921, -6.245], [3.92, 0.0, -6.245], [0.001, 3.921, -6.244], [0.001, 0.0, -6.244], [3.921, 5.881, -4.852], [3.921, 1.96, -4.852], [0.0, 5.881, -4.852], [0.0, 1.96, -4.852], [5.881, 1.96, -3.465], [5.881, 5.881, -3.465], [1.96, 1.96, -3.465], [1.96, 5.881, -3.465], [5.881, 3.921, -2.079], [5.881, 0.0, -2.079], [1.96, 3.921, -2.079], [1.96, 0.0, -2.079], [0.0, 0.0, -0.693], [0.0, 3.921, -0.693], [3.921, 0.0, -0.693], [3.921, 3.921, -0.693], [0.0, 1.96, 0.693], [0.0, 5.881, 0.693], [3.921, 1.96, 0.693], [3.921, 5.881, 0.693], [1.96, 5.881, 2.079], [1.96, 1.96, 2.079], [5.881, 5.881, 2.079], [5.881, 1.96, 2.079], [1.96, 0.0, 3.465], [1.96, 3.921, 3.465], [5.881, 0.0, 3.465], [5.881, 3.921, 3.465], [3.921, 3.921, 4.852], [3.921, 0.0, 4.852], [7.841, 3.921, 4.852], [7.841, 0.0, 4.852], [3.92, 5.88, 6.244], [3.92, 1.96, 6.244], [7.841, 5.88, 6.243], [7.841, 1.96, 6.243], [1.96, 5.878, 7.632], [5.881, 1.958, 7.632], [1.96, 1.958, 7.632], [5.881, 5.878, 7.632], [5.881, 3.918, 9.002], [1.96, 7.838, 9.002], [5.881, 7.838, 9.002], [1.96, 3.918, 9.002], [3.921, 0.0, 10.448], [7.841, 0.0, 10.448], [3.921, 3.921, 10.448], [7.841, 3.921, 10.448], [1.96, 0.0, 11.61], [1.96, 3.921, 11.61], [5.881, 0.0, 11.61], [5.881, 3.921, 11.61], [0.0, 1.96, 11.722], [3.921, 1.96, 11.722], [0.0, 5.881, 11.723], [3.921, 5.881, 11.723], [5.881, 5.882, 13.158], [1.961, 5.882, 13.158], [1.961, 1.961, 13.158], [5.881, 1.961, 13.158], [0.0, 0.0, 13.201], [0.0, 3.921, 13.201], [3.921, 0.0, 13.201], [3.921, 3.921, 13.201], [0.0, 5.881, 14.665], [3.921, 5.881, 14.665], [3.921, 1.961, 14.666], [0.0, 1.961, 14.666], [5.881, 3.921, 14.715], [5.881, 0.001, 14.716], [1.961, 3.921, 14.716], [1.961, 0.001, 14.716], [5.881, 5.882, 16.198], [3.921, 3.922, 16.204], [5.881, 1.961, 16.198], [3.921, 0.001, 16.204], [1.961, 5.882, 16.198], [0.0, 3.922, 16.204], [1.961, 1.961, 16.198], [0.0, 0.001, 16.204], [3.921, 5.882, 17.711], [1.961, 3.922, 17.712], [3.921, 1.961, 17.711], [1.961, 0.001, 17.712], [0.0, 5.882, 17.711], [5.881, 3.922, 17.712], [0.0, 1.961, 17.711], [5.881, 0.001, 17.712], [5.882, 5.882, 19.222], [3.921, 3.922, 19.228], [5.882, 1.962, 19.222], [3.921, 0.001, 19.227], [1.961, 5.882, 19.222], [0.0, 3.922, 19.228], [1.961, 1.962, 19.222], [0.0, 0.001, 19.228]]}}, {"contact_face": "(110)", "contact_strains_percent": [2.7, -3.2], "area_angstrom2": 92.2, "formula": "Al56Ge48Ni56Si48", "electron_barrier_eV": 0.57, "hole_barrier_eV": 0.46, "interface_energy_J_per_m2": 1.01, "rough_electron_barriers_at_the_semiconductors_upper_and_lower_faces_from_the_field_in_its_middle_eV": [0.63, 0.51], "k_mesh": [4, 2, 1], "largest_force_eV_per_angstrom": 0.044, "relaxation_settled": true, "thickest_mixed_layer_angstrom": 0.0, "contact_atoms": 112, "contact_atoms_over_3.6_angstrom_from_the_semiconductors": 84, "structure_from_the_learned_potential": {"lattice_angstrom": [[7.841, 0.0, 0.0], [0.0, 11.762, 0.0], [-3.925, -0.996, 36.808]], "species": ["Al", "Al", "Al", "Al", "Al", "Al", "Al", "Al", "Ni", "Ni", "Ni", "Ni", "Ni", "Ni", "Ni", "Ni", "Ni", "Ni", "Ni", "Ni", "Al", "Al", "Al", "Al", "Al", "Al", "Al", "Al", "Ni", "Ni", "Ni", "Ni", "Ge", "Ge", "Ge", "Ge", "Ge", "Ge", "Si", "Si", "Si", "Si", "Si", "Si", "Ge", "Ge", "Ge", "Ge", "Ge", "Ge", "Si", "Si", "Si", "Si", "Si", "Si", "Ge", "Ge", "Ge", "Ge", "Ge", "Ge", "Si", "Si", "Si", "Si", "Si", "Si", "Ge", "Ge", "Ge", "Ge", "Ge", "Ge", "Si", "Si", "Si", "Si", "Si", "Si", "Ge", "Ge", "Ge", "Ge", "Ge", "Ge", "Si", "Si", "Si", "Si", "Si", "Si", "Ge", "Ge", "Ge", "Ge", "Ge", "Ge", "Si", "Si", "Si", "Si", "Si", "Si", "Ge", "Ge", "Ge", "Ge", "Ge", "Ge", "Si", "Si", "Si", "Si", "Si", "Si", "Ge", "Ge", "Ge", "Ge", "Ge", "Ge", "Si", "Si", "Si", "Si", "Si", "Si", "Ni", "Ni", "Ni", "Ni", "Al", "Al", "Al", "Al", "Al", "Al", "Al", "Al", "Ni", "Ni", "Ni", "Ni", "Ni", "Ni", "Ni", "Ni", "Ni", "Ni", "Ni", "Ni", "Al", "Al", "Al", "Al", "Al", "Al", "Al", "Al", "Ni", "Al", "Ni", "Al", "Ni", "Al", "Ni", "Al", "Ni", "Al", "Ni", "Al", "Ni", "Al", "Ni", "Al", "Ni", "Al", "Ni", "Al", "Ni", "Al", "Ni", "Al", "Ni", "Al", "Ni", "Al", "Ni", "Al", "Ni", "Al", "Ni", "Al", "Ni", "Al", "Ni", "Al", "Ni", "Al", "Ni", "Al", "Ni", "Al", "Ni", "Al", "Ni", "Al"], "cartesian_positions_angstrom": [[0.008, 11.767, -14.512], [3.929, 11.767, -14.512], [0.008, 8.796, -14.437], [3.929, 8.796, -14.437], [0.008, 2.976, -14.445], [3.929, 2.976, -14.445], [3.929, 5.887, -14.335], [0.009, 5.887, -14.335], [1.969, 10.287, -14.481], [5.889, 10.287, -14.481], [5.89, 1.484, -14.487], [1.969, 1.484, -14.487], [1.969, 4.452, -14.346], [5.89, 4.452, -14.346], [5.89, 7.32, -14.341], [1.97, 7.32, -14.341], [3.93, 10.35, -12.551], [0.009, 10.35, -12.551], [0.009, 1.424, -12.553], [3.929, 1.424, -12.553], [5.889, 8.903, -12.456], [1.968, 8.903, -12.456], [1.969, 2.871, -12.461], [5.89, 2.871, -12.461], [1.97, 11.768, -12.428], [5.89, 11.768, -12.428], [5.889, 5.887, -12.352], [1.968, 5.887, -12.352], [0.009, 4.264, -12.2], [0.008, 7.504, -12.199], [3.928, 7.504, -12.199], [3.93, 4.264, -12.2], [3.92, 9.342, -10.463], [7.841, 9.342, -10.463], [7.843, 2.432, -10.465], [3.922, 2.432, -10.465], [3.924, 5.882, -10.401], [7.844, 5.882, -10.401], [5.88, 9.681, -9.072], [5.883, 2.088, -9.075], [1.96, 9.681, -9.072], [1.962, 2.088, -9.075], [1.964, 5.883, -8.975], [5.884, 5.883, -8.974], [1.96, 11.766, -7.774], [5.881, 11.766, -7.774], [5.882, 7.827, -7.575], [1.962, 3.939, -7.575], [5.883, 3.939, -7.575], [1.961, 7.827, -7.575], [3.92, 0.001, -6.317], [3.921, 3.926, -6.213], [3.921, 7.837, -6.214], [-0.0, 0.001, -6.317], [0.001, 3.926, -6.214], [0.0, 7.837, -6.214], [3.921, 1.96, -4.852], [3.921, 5.881, -4.852], [3.921, 9.802, -4.852], [0.0, 1.96, -4.852], [0.0, 5.881, -4.852], [0.0, 9.802, -4.852], [5.881, 9.802, -3.465], [5.881, 1.96, -3.465], [5.881, 5.881, -3.465], [1.96, 9.802, -3.465], [1.96, 1.96, -3.465], [1.96, 5.881, -3.465], [5.881, 0.0, -2.079], [5.881, 3.921, -2.079], [5.881, 7.841, -2.079], [1.96, 0.0, -2.079], [1.96, 3.921, -2.079], [1.96, 7.841, -2.079], [0.0, 7.841, -0.693], [0.0, 0.0, -0.693], [0.0, 3.921, -0.693], [3.921, 7.841, -0.693], [3.921, 0.0, -0.693], [3.921, 3.921, -0.693], [0.0, 9.802, 0.693], [0.0, 1.96, 0.693], [0.0, 5.881, 0.693], [3.921, 9.802, 0.693], [3.921, 1.96, 0.693], [3.921, 5.881, 0.693], [1.96, 5.881, 2.079], [1.96, 9.802, 2.079], [1.96, 1.96, 2.079], [5.881, 5.881, 2.079], [5.881, 9.802, 2.079], [5.881, 1.96, 2.079], [1.96, 7.841, 3.465], [1.96, 0.0, 3.465], [1.96, 3.921, 3.465], [5.881, 7.841, 3.465], [5.881, 0.0, 3.465], [5.881, 3.921, 3.465], [3.921, 3.921, 4.852], [3.921, 7.841, 4.852], [3.921, 0.0, 4.852], [7.841, 3.921, 4.852], [7.841, 7.841, 4.852], [7.841, 0.0, 4.852], [3.92, 5.886, 6.21], [3.92, 9.794, 6.21], [3.921, 1.959, 6.32], [7.841, 5.886, 6.21], [7.841, 9.794, 6.21], [7.841, 1.959, 6.32], [1.959, 9.779, 7.578], [5.88, 9.779, 7.578], [1.96, 5.897, 7.578], [5.88, 5.897, 7.578], [5.881, 1.955, 7.777], [1.96, 1.955, 7.777], [5.882, 7.836, 8.968], [1.962, 7.836, 8.968], [5.882, 4.04, 9.067], [1.962, 4.04, 9.067], [1.962, 11.63, 9.071], [5.882, 11.63, 9.071], [3.921, 7.838, 10.433], [0.001, 7.837, 10.433], [3.921, 4.413, 10.489], [0.0, 4.413, 10.489], [0.0, 11.256, 10.492], [3.921, 11.256, 10.492], [0.002, 6.192, 12.082], [3.922, 6.193, 12.082], [0.001, 9.477, 12.086], [3.922, 9.476, 12.086], [1.962, 7.838, 12.243], [5.883, 7.838, 12.243], [5.883, 1.952, 12.349], [1.962, 1.952, 12.349], [1.962, 10.861, 12.357], [5.882, 10.861, 12.357], [1.962, 4.809, 12.35], [5.883, 4.809, 12.35], [3.923, 3.376, 12.472], [0.002, 3.376, 12.472], [3.923, 0.528, 12.477], [0.002, 0.528, 12.477], [1.964, 9.262, 14.243], [5.884, 9.262, 14.243], [5.884, 6.404, 14.236], [1.964, 6.404, 14.236], [1.964, 3.435, 14.397], [5.884, 3.435, 14.397], [1.964, 0.47, 14.405], [5.884, 0.47, 14.405], [3.924, 7.833, 14.255], [0.003, 7.833, 14.255], [0.003, 10.739, 14.369], [3.924, 10.739, 14.369], [0.003, 4.929, 14.36], [3.924, 4.929, 14.36], [0.003, 1.954, 14.442], [3.924, 1.954, 14.442], [0.004, 3.463, 16.375], [1.964, 1.961, 16.391], [3.925, 3.463, 16.375], [5.885, 1.961, 16.391], [0.004, 6.387, 16.339], [1.964, 4.933, 16.348], [3.925, 6.387, 16.339], [5.885, 4.933, 16.348], [0.004, 9.267, 16.344], [1.964, 7.826, 16.313], [3.925, 9.267, 16.344], [5.885, 7.826, 16.313], [0.004, 0.452, 16.382], [1.964, 10.732, 16.354], [3.925, 0.452, 16.382], [5.885, 10.732, 16.354], [5.885, 3.452, 18.37], [0.004, 1.972, 18.367], [1.964, 3.452, 18.37], [3.925, 1.972, 18.367], [5.885, 6.362, 18.364], [0.004, 4.912, 18.371], [1.964, 6.362, 18.364], [3.925, 4.912, 18.371], [5.885, 9.27, 18.357], [0.004, 7.813, 18.359], [1.965, 9.27, 18.357], [3.925, 7.813, 18.359], [5.885, 0.48, 18.363], [0.004, 10.751, 18.36], [1.964, 0.48, 18.363], [3.925, 10.751, 18.36], [3.924, 3.453, 20.386], [5.885, 1.987, 20.371], [0.004, 3.453, 20.386], [1.964, 1.987, 20.371], [3.924, 6.338, 20.392], [5.885, 4.897, 20.409], [0.004, 6.338, 20.392], [1.964, 4.897, 20.409], [3.924, 9.265, 20.354], [5.885, 7.796, 20.378], [0.004, 9.265, 20.354], [1.964, 7.796, 20.378], [3.924, 0.506, 20.346], [5.885, 10.764, 20.336], [0.004, 0.506, 20.346], [1.964, 10.764, 20.336]]}, "structure_relaxed_in_r2scan": {"lattice_angstrom": [[7.841, 0.0, 0.0], [0.0, 11.762, 0.0], [-3.927, -0.997, 36.824]], "species": ["Al", "Al", "Al", "Al", "Al", "Al", "Al", "Al", "Ni", "Ni", "Ni", "Ni", "Ni", "Ni", "Ni", "Ni", "Ni", "Ni", "Ni", "Ni", "Al", "Al", "Al", "Al", "Al", "Al", "Al", "Al", "Ni", "Ni", "Ni", "Ni", "Ge", "Ge", "Ge", "Ge", "Ge", "Ge", "Si", "Si", "Si", "Si", "Si", "Si", "Ge", "Ge", "Ge", "Ge", "Ge", "Ge", "Si", "Si", "Si", "Si", "Si", "Si", "Ge", "Ge", "Ge", "Ge", "Ge", "Ge", "Si", "Si", "Si", "Si", "Si", "Si", "Ge", "Ge", "Ge", "Ge", "Ge", "Ge", "Si", "Si", "Si", "Si", "Si", "Si", "Ge", "Ge", "Ge", "Ge", "Ge", "Ge", "Si", "Si", "Si", "Si", "Si", "Si", "Ge", "Ge", "Ge", "Ge", "Ge", "Ge", "Si", "Si", "Si", "Si", "Si", "Si", "Ge", "Ge", "Ge", "Ge", "Ge", "Ge", "Si", "Si", "Si", "Si", "Si", "Si", "Ge", "Ge", "Ge", "Ge", "Ge", "Ge", "Si", "Si", "Si", "Si", "Si", "Si", "Ni", "Ni", "Ni", "Ni", "Al", "Al", "Al", "Al", "Al", "Al", "Al", "Al", "Ni", "Ni", "Ni", "Ni", "Ni", "Ni", "Ni", "Ni", "Ni", "Ni", "Ni", "Ni", "Al", "Al", "Al", "Al", "Al", "Al", "Al", "Al", "Ni", "Al", "Ni", "Al", "Ni", "Al", "Ni", "Al", "Ni", "Al", "Ni", "Al", "Ni", "Al", "Ni", "Al", "Ni", "Al", "Ni", "Al", "Ni", "Al", "Ni", "Al", "Ni", "Al", "Ni", "Al", "Ni", "Al", "Ni", "Al", "Ni", "Al", "Ni", "Al", "Ni", "Al", "Ni", "Al", "Ni", "Al", "Ni", "Al", "Ni", "Al", "Ni", "Al"], "cartesian_positions_angstrom": [[0.009, 11.758, -14.524], [3.93, 11.758, -14.524], [0.009, 8.788, -14.445], [3.93, 8.788, -14.445], [0.009, 2.993, -14.455], [3.93, 2.993, -14.455], [3.93, 5.9, -14.342], [0.009, 5.9, -14.342], [1.969, 10.277, -14.461], [5.89, 10.277, -14.461], [5.89, 1.488, -14.482], [1.969, 1.488, -14.482], [1.97, 4.46, -14.334], [5.89, 4.46, -14.334], [5.89, 7.332, -14.309], [1.969, 7.332, -14.309], [3.929, 10.348, -12.567], [0.009, 10.348, -12.567], [0.009, 1.432, -12.588], [3.929, 1.432, -12.588], [5.889, 8.908, -12.45], [1.968, 8.908, -12.45], [1.968, 2.874, -12.471], [5.889, 2.874, -12.471], [1.969, 11.769, -12.436], [5.89, 11.769, -12.436], [5.889, 5.891, -12.36], [1.968, 5.891, -12.36], [0.007, 4.257, -12.188], [0.008, 7.518, -12.179], [3.928, 7.518, -12.179], [3.928, 4.257, -12.188], [3.927, 9.315, -10.473], [7.848, 9.315, -10.473], [7.848, 2.45, -10.487], [3.927, 2.45, -10.487], [3.928, 5.891, -10.4], [7.848, 5.891, -10.4], [5.887, 9.68, -9.074], [5.888, 2.079, -9.085], [1.966, 9.68, -9.074], [1.967, 2.079, -9.085], [1.967, 5.881, -8.966], [5.888, 5.881, -8.966], [1.964, 11.763, -7.768], [5.884, 11.763, -7.768], [5.884, 7.828, -7.572], [1.964, 3.931, -7.579], [5.884, 3.931, -7.579], [1.964, 7.828, -7.572], [3.923, 0.001, -6.315], [3.923, 3.925, -6.212], [3.923, 7.836, -6.208], [0.003, 0.001, -6.315], [0.003, 3.925, -6.212], [0.003, 7.836, -6.208], [3.921, 1.96, -4.852], [3.921, 5.881, -4.852], [3.921, 9.802, -4.852], [0.0, 1.96, -4.852], [0.0, 5.881, -4.852], [0.0, 9.802, -4.852], [5.881, 9.802, -3.465], [5.881, 1.96, -3.465], [5.881, 5.881, -3.465], [1.96, 9.802, -3.465], [1.96, 1.96, -3.465], [1.96, 5.881, -3.465], [5.881, 0.0, -2.079], [5.881, 3.921, -2.079], [5.881, 7.841, -2.079], [1.96, 0.0, -2.079], [1.96, 3.921, -2.079], [1.96, 7.841, -2.079], [0.0, 7.841, -0.693], [0.0, 0.0, -0.693], [0.0, 3.921, -0.693], [3.921, 7.841, -0.693], [3.921, 0.0, -0.693], [3.921, 3.921, -0.693], [0.0, 9.802, 0.693], [0.0, 1.96, 0.693], [0.0, 5.881, 0.693], [3.921, 9.802, 0.693], [3.921, 1.96, 0.693], [3.921, 5.881, 0.693], [1.96, 5.881, 2.079], [1.96, 9.802, 2.079], [1.96, 1.96, 2.079], [5.881, 5.881, 2.079], [5.881, 9.802, 2.079], [5.881, 1.96, 2.079], [1.96, 7.841, 3.465], [1.96, 0.0, 3.465], [1.96, 3.921, 3.465], [5.881, 7.841, 3.465], [5.881, 0.0, 3.465], [5.881, 3.921, 3.465], [3.921, 3.921, 4.852], [3.921, 7.841, 4.852], [3.921, 0.0, 4.852], [7.841, 3.921, 4.852], [7.841, 7.841, 4.852], [7.841, 0.0, 4.852], [3.921, 5.885, 6.207], [3.921, 9.798, 6.21], [3.921, 1.959, 6.315], [7.842, 5.885, 6.207], [7.842, 9.798, 6.21], [7.842, 1.959, 6.315], [1.961, 9.791, 7.578], [5.881, 9.791, 7.578], [1.961, 5.895, 7.571], [5.881, 5.895, 7.571], [5.882, 1.961, 7.763], [1.961, 1.961, 7.763], [5.883, 7.84, 8.958], [1.962, 7.84, 8.958], [5.882, 4.038, 9.07], [1.962, 4.038, 9.07], [1.962, 11.648, 9.08], [5.882, 11.648, 9.08], [3.922, 7.834, 10.423], [0.002, 7.834, 10.423], [3.922, 4.441, 10.489], [0.001, 4.441, 10.489], [0.002, 11.243, 10.501], [3.922, 11.243, 10.501], [0.002, 6.192, 12.054], [3.922, 6.192, 12.054], [0.002, 9.483, 12.056], [3.922, 9.483, 12.056], [1.962, 7.836, 12.259], [5.883, 7.836, 12.259], [5.883, 1.954, 12.35], [1.962, 1.954, 12.35], [1.962, 10.852, 12.371], [5.883, 10.852, 12.371], [1.962, 4.812, 12.352], [5.883, 4.812, 12.352], [3.923, 3.384, 12.479], [0.002, 3.384, 12.479], [3.922, 0.521, 12.499], [0.002, 0.521, 12.499], [1.963, 9.261, 14.242], [5.884, 9.261, 14.242], [5.884, 6.396, 14.213], [1.963, 6.396, 14.213], [1.963, 3.45, 14.377], [5.883, 3.45, 14.377], [1.963, 0.468, 14.397], [5.883, 0.468, 14.397], [3.923, 7.824, 14.258], [0.003, 7.824, 14.258], [0.003, 10.724, 14.37], [3.923, 10.724, 14.37], [0.003, 4.942, 14.361], [3.923, 4.942, 14.361], [0.002, 1.965, 14.441], [3.923, 1.965, 14.441], [0.003, 3.46, 16.38], [1.964, 1.968, 16.39], [3.924, 3.46, 16.38], [5.884, 1.968, 16.39], [0.003, 6.384, 16.371], [1.964, 4.935, 16.342], [3.924, 6.384, 16.371], [5.884, 4.935, 16.342], [0.003, 9.262, 16.357], [1.964, 7.817, 16.295], [3.924, 9.262, 16.357], [5.884, 7.817, 16.295], [0.003, 0.465, 16.375], [1.964, 10.731, 16.35], [3.924, 0.465, 16.375], [5.884, 10.731, 16.35], [5.884, 3.449, 18.388], [0.003, 1.972, 18.378], [1.964, 3.449, 18.388], [3.924, 1.972, 18.378], [5.884, 6.363, 18.366], [0.003, 4.908, 18.374], [1.963, 6.363, 18.366], [3.924, 4.908, 18.374], [5.884, 9.277, 18.347], [0.003, 7.817, 18.367], [1.964, 9.277, 18.347], [3.924, 7.817, 18.367], [5.884, 0.482, 18.368], [0.003, 10.755, 18.359], [1.964, 0.482, 18.368], [3.924, 10.755, 18.359], [3.924, 3.462, 20.386], [5.884, 1.991, 20.385], [0.004, 3.462, 20.386], [1.964, 1.991, 20.385], [3.924, 6.343, 20.374], [5.884, 4.909, 20.438], [0.004, 6.343, 20.374], [1.964, 4.909, 20.438], [3.924, 9.267, 20.356], [5.884, 7.795, 20.394], [0.003, 9.267, 20.356], [1.964, 7.795, 20.394], [3.924, 0.498, 20.361], [5.884, 10.757, 20.347], [0.003, 0.498, 20.361], [1.964, 10.757, 20.347]]}}, {"contact_face": "(110)", "contact_strains_percent": [2.7, -3.2], "area_angstrom2": 46.1, "formula": "Al26Ge23Ni28Si24", "electron_barrier_eV": 0.75, "hole_barrier_eV": 0.28, "interface_energy_J_per_m2": 1.21, "k_mesh": [6, 4, 1], "largest_force_eV_per_angstrom": 0.034, "relaxation_settled": true, "thickest_mixed_layer_angstrom": 0.2, "contact_atoms": 54, "contact_atoms_over_3.6_angstrom_from_the_semiconductors": 33, "structure_from_the_learned_potential": {"lattice_angstrom": [[3.921, 3.921, 0.0], [-7.841, 3.921, 0.0], [-1.988, -1.71, 35.63]], "species": ["Al", "Al", "Al", "Al", "Ni", "Ni", "Ni", "Ni", "Ni", "Ni", "Al", "Ge", "Ni", "Ge", "Al", "Ni", "Si", "Si", "Si", "Ge", "Ge", "Ge", "Si", "Si", "Si", "Ge", "Ge", "Ge", "Si", "Si", "Si", "Ge", "Ge", "Ge", "Si", "Si", "Si", "Ge", "Ge", "Ge", "Si", "Si", "Si", "Ge", "Ge", "Ge", "Si", "Si", "Si", "Ge", "Ge", "Ge", "Si", "Si", "Si", "Ge", "Ge", "Ge", "Si", "Si", "Si", "Ni", "Ni", "Al", "Al", "Al", "Al", "Ni", "Ni", "Ni", "Ni", "Ni", "Ni", "Al", "Al", "Al", "Al", "Ni", "Al", "Ni", "Al", "Ni", "Al", "Ni", "Al", "Ni", "Al", "Ni", "Al", "Ni", "Al", "Ni", "Al", "Ni", "Al", "Ni", "Al", "Ni", "Al", "Ni", "Al"], "cartesian_positions_angstrom": [[-5.844, 5.613, -13.114], [-3.91, 7.61, -13.106], [-0.973, 4.644, -13.029], [-2.915, 2.68, -13.005], [-0.458, 2.198, -13.056], [-3.389, 5.152, -13.004], [1.48, 4.141, -13.02], [-5.365, 3.149, -12.959], [-4.876, 6.594, -11.075], [-6.851, 4.733, -11.067], [-1.416, 1.17, -11.004], [0.433, 3.199, -10.994], [-0.022, 5.669, -10.874], [-2.531, 6.214, -10.922], [-4.389, 4.207, -10.979], [-1.99, 3.583, -10.869], [-5.906, 5.817, -9.197], [-2.674, 2.04, -8.946], [-1.249, 5.852, -8.848], [1.908, 3.883, -7.738], [-5.816, 3.951, -7.649], [-1.963, 3.923, -7.589], [-3.912, 3.967, -6.207], [-0.017, -0.005, -6.32], [0.019, 3.876, -6.239], [-3.921, 5.881, -4.852], [0.0, 1.96, -4.852], [-3.921, 1.96, -4.852], [-1.96, 1.96, -3.465], [-1.96, 5.881, -3.465], [1.96, 1.96, -3.465], [-1.96, 3.921, -2.079], [-5.881, 3.921, -2.079], [1.96, 3.921, -2.079], [0.0, 0.0, -0.693], [0.0, 3.921, -0.693], [-3.921, 3.921, -0.693], [0.0, 1.96, 0.693], [-3.921, 1.96, 0.693], [-3.921, 5.881, 0.693], [-1.96, 5.881, 2.079], [1.96, 1.96, 2.079], [-1.96, 1.96, 2.079], [-5.881, 3.921, 3.465], [1.96, 3.921, 3.465], [-1.96, 3.921, 3.465], [0.0, 3.921, 4.852], [-3.921, 3.921, 4.852], [0.0, 0.0, 4.852], [-3.919, 1.959, 6.261], [-3.982, 5.882, 6.238], [0.061, 1.957, 6.237], [-2.036, 5.895, 7.595], [-1.884, 1.94, 7.596], [-5.883, 5.876, 7.742], [-1.961, 3.918, 8.945], [-5.91, 3.851, 9.092], [1.99, 3.979, 9.092], [-3.85, 3.171, 10.253], [-0.072, 4.664, 10.251], [-3.922, 7.836, 10.59], [-1.963, 3.921, 11.67], [-3.923, 1.957, 12.249], [-1.464, 1.516, 12.324], [-2.461, 6.324, 12.333], [-4.444, 4.483, 12.362], [0.516, 3.356, 12.36], [0.927, 0.975, 12.452], [-4.853, 6.862, 12.455], [1.443, 4.446, 14.331], [-5.371, 3.393, 14.342], [-3.451, 5.406, 14.448], [-0.479, 2.43, 14.439], [-2.932, 2.966, 14.299], [-0.998, 4.872, 14.3], [-5.885, 5.879, 14.447], [-7.846, 3.918, 14.468], [-1.967, 3.92, 16.369], [-1.489, 1.469, 16.44], [-4.897, 6.847, 16.486], [-4.421, 4.398, 16.45], [-3.928, 1.96, 16.41], [0.487, 3.443, 16.434], [-6.878, 4.913, 16.485], [-2.446, 6.371, 16.452], [-3.436, 5.39, 18.515], [-2.951, 2.943, 18.474], [1.458, 4.412, 18.476], [-5.89, 5.882, 18.498], [-5.401, 3.431, 18.501], [-0.991, 4.902, 18.472], [-0.504, 2.458, 18.491], [-7.85, 3.921, 18.496], [-4.913, 6.866, 20.511], [-4.414, 4.411, 20.556], [-3.933, 1.958, 20.555], [0.471, 3.433, 20.539], [-6.864, 4.894, 20.509], [-2.452, 6.361, 20.57], [-1.969, 3.921, 20.537], [-1.482, 1.474, 20.527]]}, "structure_relaxed_in_r2scan": {"lattice_angstrom": [[3.921, 3.921, 0.0], [-7.841, 3.921, 0.0], [-1.985, -1.696, 35.62]], "species": ["Al", "Al", "Al", "Al", "Ni", "Ni", "Ni", "Ni", "Ni", "Ni", "Al", "Ge", "Ni", "Ge", "Al", "Ni", "Si", "Si", "Si", "Ge", "Ge", "Ge", "Si", "Si", "Si", "Ge", "Ge", "Ge", "Si", "Si", "Si", "Ge", "Ge", "Ge", "Si", "Si", "Si", "Ge", "Ge", "Ge", "Si", "Si", "Si", "Ge", "Ge", "Ge", "Si", "Si", "Si", "Ge", "Ge", "Ge", "Si", "Si", "Si", "Ge", "Ge", "Ge", "Si", "Si", "Si", "Ni", "Ni", "Al", "Al", "Al", "Al", "Ni", "Ni", "Ni", "Ni", "Ni", "Ni", "Al", "Al", "Al", "Al", "Ni", "Al", "Ni", "Al", "Ni", "Al", "Ni", "Al", "Ni", "Al", "Ni", "Al", "Ni", "Al", "Ni", "Al", "Ni", "Al", "Ni", "Al", "Ni", "Al", "Ni", "Al"], "cartesian_positions_angstrom": [[-5.831, 5.59, -13.109], [-3.896, 7.583, -13.099], [-0.953, 4.619, -13.037], [-2.911, 2.649, -13.018], [-0.445, 2.167, -13.033], [-3.364, 5.132, -12.959], [1.51, 4.097, -13.037], [-5.361, 3.126, -12.96], [-4.854, 6.55, -11.076], [-6.861, 4.762, -11.053], [-1.442, 1.146, -11.005], [0.423, 3.202, -10.993], [-0.066, 5.656, -10.822], [-2.519, 6.218, -10.904], [-4.395, 4.179, -10.985], [-2.0, 3.571, -10.916], [-5.904, 5.839, -9.182], [-2.678, 2.049, -8.933], [-1.248, 5.859, -8.803], [1.908, 3.896, -7.725], [-5.83, 3.957, -7.64], [-1.971, 3.92, -7.584], [-3.919, 3.969, -6.199], [-0.02, -0.0, -6.302], [0.01, 3.878, -6.23], [-3.921, 5.881, -4.852], [0.0, 1.96, -4.852], [-3.921, 1.96, -4.852], [-1.96, 1.96, -3.465], [-1.96, 5.881, -3.465], [1.96, 1.96, -3.465], [-1.96, 3.921, -2.079], [-5.881, 3.921, -2.079], [1.96, 3.921, -2.079], [0.0, 0.0, -0.693], [0.0, 3.921, -0.693], [-3.921, 3.921, -0.693], [0.0, 1.96, 0.693], [-3.921, 1.96, 0.693], [-3.921, 5.881, 0.693], [-1.96, 5.881, 2.079], [1.96, 1.96, 2.079], [-1.96, 1.96, 2.079], [-5.881, 3.921, 3.465], [1.96, 3.921, 3.465], [-1.96, 3.921, 3.465], [0.0, 3.921, 4.852], [-3.921, 3.921, 4.852], [0.0, 0.0, 4.852], [-3.921, 1.96, 6.264], [-3.974, 5.886, 6.234], [0.053, 1.954, 6.234], [-2.031, 5.896, 7.592], [-1.889, 1.942, 7.593], [-5.882, 5.879, 7.723], [-1.962, 3.919, 8.942], [-5.907, 3.862, 9.089], [1.986, 3.976, 9.088], [-3.851, 3.173, 10.23], [-0.072, 4.666, 10.229], [-3.921, 7.838, 10.583], [-1.964, 3.92, 11.639], [-3.924, 1.958, 12.221], [-1.466, 1.527, 12.322], [-2.463, 6.311, 12.333], [-4.452, 4.478, 12.342], [0.526, 3.359, 12.334], [0.907, 0.972, 12.457], [-4.835, 6.865, 12.458], [1.447, 4.441, 14.314], [-5.374, 3.398, 14.324], [-3.459, 5.408, 14.444], [-0.471, 2.43, 14.425], [-2.936, 2.967, 14.268], [-0.995, 4.873, 14.27], [-5.886, 5.878, 14.432], [-7.843, 3.918, 14.47], [-1.965, 3.916, 16.337], [-1.489, 1.469, 16.416], [-4.9, 6.842, 16.484], [-4.417, 4.393, 16.443], [-3.926, 1.961, 16.389], [0.483, 3.447, 16.42], [-6.873, 4.919, 16.488], [-2.443, 6.371, 16.437], [-3.438, 5.396, 18.514], [-2.956, 2.944, 18.455], [1.474, 4.401, 18.452], [-5.888, 5.884, 18.497], [-5.417, 3.442, 18.493], [-0.988, 4.905, 18.455], [-0.509, 2.459, 18.475], [-7.851, 3.92, 18.487], [-4.909, 6.864, 20.51], [-4.409, 4.4, 20.552], [-3.93, 1.96, 20.537], [0.475, 3.44, 20.527], [-6.871, 4.9, 20.494], [-2.443, 6.36, 20.578], [-1.967, 3.92, 20.502], [-1.487, 1.472, 20.522]]}}, {"contact_face": "(100)", "contact_strains_percent": [2.1, 2.1], "area_angstrom2": 76.9, "formula": "Al36Ge40Ni40Si47", "electron_barrier_eV": 0.64, "hole_barrier_eV": 0.39, "interface_energy_J_per_m2": 1.35, "rough_electron_barriers_at_the_semiconductors_upper_and_lower_faces_from_the_field_in_its_middle_eV": [0.57, 0.72], "k_mesh": [4, 4, 1], "largest_force_eV_per_angstrom": 0.066, "relaxation_settled": true, "thickest_mixed_layer_angstrom": 0.1, "contact_atoms": 76, "contact_atoms_over_3.6_angstrom_from_the_semiconductors": 44, "structure_from_the_learned_potential": {"lattice_angstrom": [[3.921, 7.841, 0.0], [-7.841, 3.921, 0.0], [0.495, 4.162, 35.969]], "species": ["Ni", "Ni", "Ni", "Ni", "Ni", "Ni", "Ni", "Ni", "Ni", "Al", "Al", "Al", "Al", "Al", "Al", "Al", "Al", "Al", "Ni", "Ni", "Ni", "Ni", "Si", "Si", "Si", "Si", "Si", "Ge", "Ge", "Ge", "Ge", "Ge", "Si", "Si", "Si", "Si", "Si", "Ge", "Ge", "Ge", "Ge", "Ge", "Si", "Si", "Si", "Si", "Si", "Ge", "Ge", "Ge", "Ge", "Ge", "Si", "Si", "Si", "Si", "Si", "Ge", "Ge", "Ge", "Ge", "Ge", "Si", "Si", "Si", "Si", "Si", "Ge", "Ge", "Ge", "Ge", "Ge", "Si", "Si", "Si", "Si", "Si", "Ge", "Ge", "Ge", "Ge", "Ge", "Si", "Si", "Si", "Si", "Si", "Ge", "Ge", "Ge", "Ge", "Ge", "Si", "Si", "Si", "Si", "Si", "Ge", "Ge", "Ge", "Ge", "Ge", "Si", "Si", "Si", "Si", "Si", "Si", "Ni", "Si", "Ni", "Ni", "Ni", "Ni", "Ni", "Ni", "Ni", "Ni", "Al", "Al", "Al", "Al", "Al", "Al", "Al", "Al", "Al", "Ni", "Ni", "Ni", "Ni", "Ni", "Ni", "Ni", "Ni", "Ni", "Al", "Al", "Al", "Al", "Al", "Al", "Al", "Al", "Al", "Ni", "Ni", "Ni", "Ni", "Ni", "Ni", "Ni", "Ni", "Ni", "Al", "Al", "Al", "Al", "Al", "Al", "Al", "Al", "Al"], "cartesian_positions_angstrom": [[1.626, 3.602, -15.466], [0.324, 7.599, -15.452], [0.314, 1.094, -15.402], [-2.227, 8.84, -15.402], [-4.918, 3.597, -15.4], [-3.599, 6.252, -15.387], [-0.96, 4.972, -15.353], [2.94, 6.238, -15.338], [-2.262, 2.246, -15.3], [-2.954, 4.248, -14.047], [-4.197, 8.204, -14.042], [-2.918, 10.769, -14.029], [1.002, 5.536, -13.988], [-0.312, 3.033, -13.96], [-5.609, 5.584, -13.969], [2.323, 8.201, -13.937], [-1.625, 6.962, -13.918], [-0.339, 9.503, -13.914], [-3.679, 6.166, -12.669], [2.923, 6.314, -12.643], [-1.064, 4.982, -12.591], [-4.965, 3.635, -12.597], [0.405, 7.395, -12.169], [-7.223, 3.843, -11.742], [-4.881, 7.922, -11.69], [0.586, 3.774, -11.575], [-2.995, 4.2, -11.525], [-0.072, 9.755, -10.864], [0.07, 1.817, -10.357], [-4.048, 9.776, -10.354], [-0.027, 5.848, -10.346], [-3.922, 6.025, -10.27], [-2.053, 1.972, -9.224], [-1.922, 9.76, -9.193], [-1.952, 5.973, -8.948], [1.914, 5.916, -8.919], [-5.883, 5.832, -8.919], [-1.976, 3.904, -7.706], [1.93, 7.93, -7.649], [-5.861, 3.826, -7.652], [-1.918, 7.919, -7.605], [-5.889, 7.835, -7.577], [0.017, 7.865, -6.219], [-3.91, 3.898, -6.258], [-3.903, 7.854, -6.235], [-0.002, -0.0, -6.268], [-0.036, 3.912, -6.248], [-3.921, 1.96, -4.852], [-3.921, 5.881, -4.852], [-3.921, 9.802, -4.852], [0.0, 1.96, -4.852], [0.0, 5.881, -4.852], [1.96, 5.881, -3.465], [-1.96, 1.96, -3.465], [-1.96, 5.881, -3.465], [-1.96, 9.802, -3.465], [-5.881, 5.881, -3.465], [1.96, 7.841, -2.079], [-1.96, 3.921, -2.079], [-1.96, 7.841, -2.079], [-5.881, 3.921, -2.079], [1.96, 3.921, -2.079], [-3.921, 7.841, -0.693], [0.0, 0.0, -0.693], [0.0, 3.921, -0.693], [0.0, 7.841, -0.693], [-3.921, 3.921, -0.693], [-3.921, 9.802, 0.693], [0.0, 1.96, 0.693], [0.0, 5.881, 0.693], [-3.921, 1.96, 0.693], [-3.921, 5.881, 0.693], [-1.96, 5.881, 2.079], [-1.96, 9.802, 2.079], [-5.881, 5.881, 2.079], [1.96, 5.881, 2.079], [-1.96, 1.96, 2.079], [-1.96, 7.841, 3.465], [-5.881, 3.921, 3.465], [1.96, 3.921, 3.465], [1.96, 7.841, 3.465], [-1.96, 3.921, 3.465], [0.0, 3.921, 4.852], [0.0, 7.841, 4.852], [-3.921, 3.921, 4.852], [-3.921, 7.841, 4.852], [0.0, 0.0, 4.852], [-0.003, 5.883, 6.231], [-3.901, 1.972, 6.245], [-3.908, 5.89, 6.222], [-3.927, 9.787, 6.255], [-0.012, 1.943, 6.273], [-1.969, 5.858, 7.626], [-5.846, 5.844, 7.616], [-1.942, 9.803, 7.625], [1.942, 5.945, 7.664], [-1.98, 1.94, 7.73], [1.737, 3.933, 8.886], [-1.578, 7.816, 8.922], [-2.09, 3.943, 9.043], [-5.918, 3.896, 9.038], [1.933, 7.832, 9.181], [-0.183, 3.989, 10.506], [0.394, 0.667, 10.825], [0.109, 7.398, 10.874], [-2.607, 8.283, 10.997], [-4.576, 3.35, 11.016], [-4.869, 9.121, 11.102], [-5.869, 7.135, 11.053], [-3.834, 5.947, 11.188], [-2.418, 4.112, 11.348], [2.449, 7.376, 11.442], [0.769, 5.418, 12.035], [-3.051, 10.381, 12.131], [-0.755, 9.119, 12.148], [-0.326, 2.448, 12.15], [-5.708, 5.058, 12.325], [-1.794, 6.541, 12.255], [-2.468, 2.0, 13.276], [1.574, 3.276, 13.503], [-1.131, 4.491, 13.493], [0.222, 7.226, 13.564], [0.098, 0.528, 13.568], [2.762, 5.892, 13.604], [-5.073, 3.205, 13.664], [-2.521, 8.426, 13.671], [-3.71, 5.771, 13.685], [-0.502, 2.545, 14.885], [-0.379, 9.144, 14.917], [0.833, 5.184, 14.919], [2.12, 7.835, 15.026], [-5.696, 5.202, 14.995], [-1.779, 6.456, 14.985], [-3.161, 10.382, 15.02], [-3.079, 3.831, 15.048], [-4.42, 7.821, 15.065], [2.755, 5.85, 16.404], [-2.413, 8.446, 16.397], [0.172, 7.149, 16.367], [1.452, 3.226, 16.362], [-3.74, 5.829, 16.405], [-1.115, 4.51, 16.352], [0.173, 0.615, 16.377], [-5.062, 3.217, 16.393], [-2.418, 1.917, 16.376], [-4.406, 7.795, 17.796], [-1.766, 6.483, 17.771], [0.806, 5.183, 17.772], [-5.719, 5.189, 17.77], [-3.079, 3.866, 17.773], [-0.471, 2.57, 17.781], [-3.086, 10.399, 17.79], [-0.483, 9.107, 17.782], [2.126, 7.807, 17.786], [2.789, 5.821, 19.174], [-2.431, 8.431, 19.194], [0.149, 7.162, 19.174], [1.463, 3.23, 19.181], [-3.727, 5.842, 19.168], [-1.126, 4.514, 19.179], [0.177, 0.612, 19.171], [-5.049, 3.217, 19.183], [-2.439, 1.925, 19.187]]}, "structure_relaxed_in_r2scan": {"lattice_angstrom": [[3.921, 7.841, 0.0], [-7.841, 3.921, 0.0], [0.495, 4.151, 35.943]], "species": ["Ni", "Ni", "Ni", "Ni", "Ni", "Ni", "Ni", "Ni", "Ni", "Al", "Al", "Al", "Al", "Al", "Al", "Al", "Al", "Al", "Ni", "Ni", "Ni", "Ni", "Si", "Si", "Si", "Si", "Si", "Ge", "Ge", "Ge", "Ge", "Ge", "Si", "Si", "Si", "Si", "Si", "Ge", "Ge", "Ge", "Ge", "Ge", "Si", "Si", "Si", "Si", "Si", "Ge", "Ge", "Ge", "Ge", "Ge", "Si", "Si", "Si", "Si", "Si", "Ge", "Ge", "Ge", "Ge", "Ge", "Si", "Si", "Si", "Si", "Si", "Ge", "Ge", "Ge", "Ge", "Ge", "Si", "Si", "Si", "Si", "Si", "Ge", "Ge", "Ge", "Ge", "Ge", "Si", "Si", "Si", "Si", "Si", "Ge", "Ge", "Ge", "Ge", "Ge", "Si", "Si", "Si", "Si", "Si", "Ge", "Ge", "Ge", "Ge", "Ge", "Si", "Si", "Si", "Si", "Si", "Si", "Ni", "Si", "Ni", "Ni", "Ni", "Ni", "Ni", "Ni", "Ni", "Ni", "Al", "Al", "Al", "Al", "Al", "Al", "Al", "Al", "Al", "Ni", "Ni", "Ni", "Ni", "Ni", "Ni", "Ni", "Ni", "Ni", "Al", "Al", "Al", "Al", "Al", "Al", "Al", "Al", "Al", "Ni", "Ni", "Ni", "Ni", "Ni", "Ni", "Ni", "Ni", "Ni", "Al", "Al", "Al", "Al", "Al", "Al", "Al", "Al", "Al"], "cartesian_positions_angstrom": [[1.641, 3.62, -15.466], [0.348, 7.607, -15.446], [0.335, 1.101, -15.384], [-2.224, 8.853, -15.399], [-4.915, 3.609, -15.396], [-3.596, 6.262, -15.381], [-0.96, 4.981, -15.344], [2.929, 6.253, -15.351], [-2.258, 2.27, -15.299], [-2.951, 4.268, -14.038], [-4.199, 8.22, -14.042], [-2.926, 10.778, -14.028], [1.004, 5.552, -13.988], [-0.307, 3.052, -13.956], [-5.596, 5.601, -13.967], [2.336, 8.211, -13.933], [-1.616, 6.962, -13.922], [-0.336, 9.508, -13.918], [-3.679, 6.191, -12.656], [2.921, 6.308, -12.614], [-1.068, 4.996, -12.563], [-4.98, 3.644, -12.572], [0.411, 7.406, -12.134], [-7.217, 3.829, -11.728], [-4.886, 7.941, -11.685], [0.591, 3.771, -11.573], [-2.998, 4.202, -11.532], [-0.072, 9.755, -10.829], [0.055, 1.816, -10.369], [-4.048, 9.776, -10.327], [-0.031, 5.85, -10.329], [-3.925, 6.023, -10.266], [-2.051, 1.946, -9.202], [-1.926, 9.743, -9.158], [-1.958, 5.96, -8.931], [1.903, 5.913, -8.906], [-5.893, 5.835, -8.929], [-1.98, 3.889, -7.703], [1.92, 7.918, -7.631], [-5.858, 3.834, -7.652], [-1.925, 7.903, -7.587], [-5.892, 7.83, -7.584], [0.01, 7.862, -6.206], [-3.908, 3.897, -6.255], [-3.913, 7.851, -6.233], [-0.001, -0.002, -6.266], [-0.034, 3.907, -6.249], [-3.921, 1.96, -4.852], [-3.921, 5.881, -4.852], [-3.921, 9.802, -4.852], [0.0, 1.96, -4.852], [0.0, 5.881, -4.852], [1.96, 5.881, -3.465], [-1.96, 1.96, -3.465], [-1.96, 5.881, -3.465], [-1.96, 9.802, -3.465], [-5.881, 5.881, -3.465], [1.96, 7.841, -2.079], [-1.96, 3.921, -2.079], [-1.96, 7.841, -2.079], [-5.881, 3.921, -2.079], [1.96, 3.921, -2.079], [-3.921, 7.841, -0.693], [0.0, 0.0, -0.693], [0.0, 3.921, -0.693], [0.0, 7.841, -0.693], [-3.921, 3.921, -0.693], [-3.921, 9.802, 0.693], [0.0, 1.96, 0.693], [0.0, 5.881, 0.693], [-3.921, 1.96, 0.693], [-3.921, 5.881, 0.693], [-1.96, 5.881, 2.079], [-1.96, 9.802, 2.079], [-5.881, 5.881, 2.079], [1.96, 5.881, 2.079], [-1.96, 1.96, 2.079], [-1.96, 7.841, 3.465], [-5.881, 3.921, 3.465], [1.96, 3.921, 3.465], [1.96, 7.841, 3.465], [-1.96, 3.921, 3.465], [0.0, 3.921, 4.852], [0.0, 7.841, 4.852], [-3.921, 3.921, 4.852], [-3.921, 7.841, 4.852], [0.0, 0.0, 4.852], [0.002, 5.888, 6.233], [-3.902, 1.975, 6.244], [-3.918, 5.889, 6.21], [-3.929, 9.788, 6.25], [-0.013, 1.938, 6.275], [-1.978, 5.876, 7.608], [-5.84, 5.817, 7.621], [-1.949, 9.824, 7.614], [1.946, 5.936, 7.667], [-1.984, 1.947, 7.731], [1.729, 3.904, 8.865], [-1.628, 7.832, 8.912], [-2.022, 3.967, 9.026], [-5.928, 3.899, 9.101], [1.944, 7.835, 9.196], [-0.142, 3.958, 10.493], [0.286, 0.688, 10.82], [0.058, 7.35, 10.844], [-2.613, 8.298, 11.001], [-4.529, 3.298, 11.033], [-4.867, 9.212, 11.126], [-5.798, 7.211, 11.064], [-3.804, 5.962, 11.163], [-2.41, 4.13, 11.327], [2.347, 7.41, 11.515], [0.736, 5.384, 12.032], [-3.037, 10.402, 12.101], [-0.742, 9.086, 12.147], [-0.29, 2.491, 12.159], [-5.702, 5.032, 12.218], [-1.768, 6.556, 12.226], [-2.45, 2.005, 13.297], [1.591, 3.27, 13.518], [-1.145, 4.493, 13.509], [0.243, 7.216, 13.55], [0.119, 0.536, 13.548], [2.77, 5.869, 13.619], [-5.059, 3.219, 13.649], [-2.512, 8.427, 13.674], [-3.709, 5.779, 13.67], [-0.474, 2.536, 14.868], [-0.399, 9.135, 14.903], [0.816, 5.193, 14.925], [2.133, 7.832, 15.008], [-5.695, 5.198, 14.982], [-1.757, 6.464, 14.973], [-3.132, 10.398, 14.997], [-3.087, 3.841, 15.038], [-4.411, 7.801, 15.069], [2.768, 5.848, 16.386], [-2.41, 8.443, 16.393], [0.179, 7.153, 16.355], [1.456, 3.224, 16.355], [-3.726, 5.826, 16.392], [-1.117, 4.506, 16.343], [0.185, 0.614, 16.362], [-5.058, 3.218, 16.384], [-2.412, 1.92, 16.346], [-4.402, 7.791, 17.781], [-1.755, 6.478, 17.768], [0.813, 5.193, 17.752], [-5.702, 5.188, 17.758], [-3.077, 3.866, 17.747], [-0.474, 2.558, 17.76], [-3.087, 10.402, 17.773], [-0.463, 9.11, 17.746], [2.134, 7.804, 17.762], [2.798, 5.819, 19.161], [-2.423, 8.436, 19.174], [0.158, 7.169, 19.166], [1.464, 3.232, 19.158], [-3.719, 5.839, 19.156], [-1.117, 4.513, 19.165], [0.186, 0.61, 19.154], [-5.038, 3.207, 19.173], [-2.442, 1.924, 19.165]]}}], "notes_on_the_results": {"notes": ["the search could add or remove atoms at the chemical potentials given, as if from a reservoir, and the interface energy includes what that gained; had the two crystals been their only source, with pure elements left over, the same cells would give 1.44 J/m², or less if those elements reacted in turn"]}, "run_times": ["structure search with the learned potential PET-MAD, 5 runs (101 to 208 atoms): 613 to 976 s each on 16 vCPUs (AMD EPYC).", "r²SCAN relaxation in our DFT code, 4 runs (101 to 208 atoms): 95 to 243 s each on 16 vCPUs (AMD EPYC).", "r²SCAN single point in our DFT code (140 atoms): 574 s on 16 vCPUs (AMD EPYC).", "r²SCAN single point in our DFT code, 3 runs (101 to 208 atoms): 111 to 318 s each on 16 vCPUs (AMD EPYC, Intel Xeon)."]}